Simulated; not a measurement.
{"material": "amorphous SiO₂/largely crystalline HfO₂ with an oxide layer of 75% Sc and 25% Ta", "family": "dipole layers between amorphous silica and largely crystalline hafnia", "design": {"dopant": "Ta", "codopant": "Sc", "share": 75}, "added_cations_1e14_per_cm2": {"Sc": 5.44, "Ta": 1.81}, "method": "Learned potentials made this structure. NEP89 quenched the two films, and PET-MAD relaxed them, and then, with every mass set to 25 u, melted the middle of the stack at 5000 K, held it at 3200 K for 4.5 ps, cooled it to 1400 K in 9 ps and then to 100 K, and relaxed it. r²SCAN at 500 eV (PAW, Γ point, dipole correction) then relaxed it for up to 12 steps, towards 0.12 eV/Å. Atoms tagged 0 stayed where the potentials put them, and those tagged 2 moved as one body. The undoped stacks' and crystalline oxides' values were calculated beforehand in the DFT code, with the same PAW files. A threshold shift is the vacuum step of a blank, which is the same stack with a layer of HfO₂, less this stack's.", "check_against_measurements": "This method missed its check: for six elements, differences between mean shifts were 0.32 V off, where 0.25 was allowed and predicting no change gives 0.44. That supports a large change's direction, and not its size. The other quantities are unchecked. Measured with Sc alone, in other stacks: −0.05 V for a whole film of its oxide, with fixed charge taken out (Adachi et al., ECS Transactions 11(4), 157, 2007).", "limits": "There is no silicon channel, gate metal or fixed charge, and the layer was put at the interface by hand. The potentials have no explicit long-range electrostatics. PET-MAD's energies favour large dipoles more than r²SCAN's do, so it probably exaggerates differences between layers. The slab's free faces can set its gap. The melt's height is fixed by an assumed volume for each oxide, which the added thickness mostly repeats.", "note": "This is one small glass. Its step scatters from glass to glass by 0.6 to 1.2 V, depending on the layer, so only the mean of many is a prediction. A state's shares are as the DFT code divides it among the atoms, and another division would give other shares.", "zero_of_the_shifts": "The blank only adds HfO₂ to HfO₂, which should shift nothing, yet its vacuum step lies 0.26 ± 0.05 V from that of the stack with no layer, for an unknown cause. So the zero of these shifts is unsure by about that much, and those from the blank were mostly more negative than the measured ones. This layer's mean shift is negative from the blank and positive from the stack with no layer, so the calculation doesn't show which way it moves a threshold.", "threshold_shift_of_all_cells_V": {"mean": -0.131, "standard_error": 0.081, "cells": 126, "mean_from_the_stack_with_no_layer": 0.129}, "r2SCAN": {"vacuum_step_hafnia_less_silica_eV": -2.335, "slab_gap_eV": 4.148, "highest_filled_state_shares": {"Si": 0.03, "O": 0.95, "Hf": 0.0, "Ta": 0.0, "Sc": 0.02}, "lowest_empty_state_shares": {"Si": 0.01, "O": 0.4, "Hf": 0.33, "Ta": 0.02, "Sc": 0.25}, "threshold_shift_V": 0.313, "largest_force_left_eV_per_angstrom": 0.466, "dopants": {"Sc": {"effective_coordination_number": 5.07, "oxygen_bond_angstrom": 2.087, "share_of_its_oxygens_on_Si": 0.36, "share_of_its_oxygens_on_Hf": 0.55}, "Ta": {"effective_coordination_number": 4.75, "oxygen_bond_angstrom": 1.936, "share_of_its_oxygens_on_Si": 0.6, "share_of_its_oxygens_on_Hf": 0.1}}, "Si_O_Si_bridges": 41, "oxygens_on_one_Si": 14, "O_O_bonds": 0}, "structure_from_the_learned_potentials": {"cell_angstrom": [10.5, 10.5, 29.0], "elements": "Si O Si O Si O Si Si O O O Si O Si O O O Si O O O O Si O Si O O O O Si O O O O O O Si Si Si Si Si O O O O O Si O O O O O O O O O Si O O O Si Si O O O Si O Si O O Si Si O O Hf Hf O O Hf O Hf O O O O Hf Hf O Hf O Hf O O Hf O O O O O Hf O Hf O O O O Hf O O O O Hf O O Hf O O Hf Hf O O Hf O Hf Hf O Hf O O O Hf O O O Hf O O O O O O Hf Hf O Ta O Sc O O Ta Sc Sc O O O O O O Sc O O O Sc O Sc O", "tags": "0101000011111101111111011001100100101110100001111000001000010100110100101212211221211221122211122111212111112212111122111222121212212212221212221111111111111111111111", "positions_angstrom": [[3.743, 9.258, 7.272], [7.194, 5.267, 10.545], [0.996, 9.025, 6.43], [4.803, 4.295, 10.568], [5.669, 6.847, 7.438], [3.729, 0.395, 7.485], [1.188, 6.043, 6.111], [9.689, 3.949, 5.88], [5.807, 2.415, 14.439], [10.474, 7.448, 12.688], [8.235, 3.488, 14.157], [8.71, 1.026, 9.304], [1.168, 8.231, 10.466], [1.5, 4.404, 10.783], [6.398, 7.084, 8.863], [6.596, 0.15, 15.365], [1.909, 9.926, 14.735], [8.916, 4.896, 14.6], [0.12, 4.518, 9.938], [8.206, 10.26, 10.245], [2.557, 7.918, 12.768], [3.964, 1.765, 10.878], [3.985, 4.706, 6.232], [7.391, 1.545, 12.506], [2.646, 0.628, 13.917], [5.349, 4.508, 5.307], [6.988, 3.467, 7.14], [9.209, 1.814, 10.685], [2.21, 0.579, 12.387], [10.188, 5.199, 8.545], [9.614, 4.097, 7.507], [9.27, 8.979, 15.019], [8.946, 6.193, 8.83], [3.477, 3.138, 6.471], [1.529, 3.565, 12.184], [4.702, 2.614, 8.553], [5.872, 5.085, 11.465], [5.309, 1.025, 15.07], [4.008, 3.073, 9.939], [4.295, 1.884, 7.168], [6.958, 2.847, 13.4], [2.595, 9.152, 6.123], [4.532, 5.652, 7.483], [8.241, 4.316, 5.174], [0.747, 9.041, 8.041], [2.512, 3.686, 9.74], [1.354, 7.368, 11.817], [4.249, 0.324, 14.04], [8.155, 6.267, 14.125], [8.18, 1.117, 6.136], [0.695, 7.567, 5.764], [9.844, 1.242, 8.145], [0.072, 10.287, 5.942], [0.232, 5.026, 5.293], [2.124, 0.083, 9.884], [2.716, 5.594, 5.707], [6.854, 4.629, 5.989], [5.634, 1.477, 6.356], [7.288, 1.22, 8.547], [6.286, 4.068, 12.631], [9.772, 1.103, 6.494], [8.444, 0.658, 11.631], [5.046, 8.304, 6.935], [3.22, 8.6, 8.665], [8.149, 7.568, 11.129], [7.699, 6.615, 9.818], [6.85, 6.189, 6.499], [1.795, 9.111, 9.29], [0.929, 5.877, 7.722], [10.278, 2.436, 5.696], [3.196, 0.352, 11.098], [7.044, 1.832, 7.051], [7.022, 8.102, 19.594], [3.062, 2.97, 21.813], [5.423, 1.203, 18.351], [1.813, 6.462, 23.399], [5.916, 4.717, 23.823], [4.106, 9.877, 18.234], [2.744, 9.869, 19.712], [0.666, 4.713, 23.826], [1.813, 2.964, 23.399], [4.251, 1.312, 20.056], [8.311, 2.964, 21.814], [6.964, 1.225, 19.873], [9.014, 9.982, 12.596], [9.725, 8.212, 22.295], [7.063, 2.965, 23.4], [3.943, 4.662, 20.177], [2.902, 2.879, 19.762], [0.669, 8.213, 23.82], [4.475, 8.216, 22.295], [5.59, 9.966, 22.01], [6.556, 2.857, 18.034], [5.466, 4.604, 17.827], [0.902, 1.198, 16.627], [0.668, 1.215, 23.822], [8.31, 6.468, 21.813], [9.446, 1.118, 20.145], [2.583, 5.56, 14.234], [5.474, 8.333, 18.322], [3.109, 4.718, 23.772], [8.299, 6.444, 19.725], [0.339, 6.461, 22.01], [5.815, 5.127, 16.05], [4.298, 8.202, 20.163], [1.825, 8.049, 19.962], [8.114, 10.005, 19.603], [1.155, 9.815, 18.382], [0.341, 2.965, 22.009], [3.06, 9.964, 21.812], [6.639, 10.087, 18.059], [9.726, 4.713, 22.296], [1.372, 3.09, 18.467], [1.318, 4.026, 16.062], [0.237, 1.231, 18.543], [1.824, 5.91, 11.281], [8.36, 1.218, 23.771], [1.812, 9.963, 23.397], [0.503, 7.814, 18.452], [1.738, 1.158, 19.967], [3.943, 3.146, 18.027], [9.726, 1.215, 22.296], [5.918, 1.215, 23.825], [7.062, 6.466, 23.398], [7.995, 3.036, 19.592], [3.11, 8.215, 23.77], [3.126, 6.477, 19.7], [3.11, 1.216, 23.765], [9.538, 8.258, 20.079], [8.357, 4.716, 23.768], [4.475, 4.716, 22.296], [9.376, 4.682, 20.172], [8.361, 8.215, 23.772], [8.31, 9.966, 21.814], [0.008, 4.578, 17.633], [5.589, 2.965, 22.011], [3.06, 6.465, 21.813], [5.918, 8.218, 23.822], [9.221, 10.087, 17.805], [0.337, 9.964, 22.01], [2.384, 2.198, 14.485], [4.478, 1.215, 22.294], [7.064, 9.965, 23.4], [5.589, 6.467, 22.008], [1.558, 4.103, 14.042], [9.383, 2.889, 18.172], [4.728, 8.253, 12.643], [9.219, 4.835, 16.172], [4.506, 6.486, 18.196], [8.621, 8.138, 12.951], [2.483, 7.612, 14.757], [6.179, 6.784, 14.975], [1.155, 7.926, 16.496], [4.239, 9.661, 11.347], [1.51, 5.93, 18.568], [6.808, 8.323, 13.497], [5.306, 6.452, 12.084], [4.398, 7.741, 14.693], [7.766, 9.45, 16.252], [9.504, 6.452, 18.137], [6.579, 7.841, 16.66], [4.46, 1.358, 16.43], [2.468, 2.423, 16.565], [10.381, 4.863, 13.874], [0.393, 9.746, 16.006], [6.938, 5.0, 19.253]]}, "structure_after_r2SCAN": {"cell_angstrom": [10.5, 10.5, 29.0], "elements": "Si O Si O Si O Si Si O O O Si O Si O O O Si O O O O Si O Si O O O O Si O O O O O O Si Si Si Si Si O O O O O Si O O O O O O O O O Si O O O Si Si O O O Si O Si O O Si Si O O Hf Hf O O Hf O Hf O O O O Hf Hf O Hf O Hf O O Hf O O O O O Hf O Hf O O O O Hf O O O O Hf O O Hf O O Hf Hf O O Hf O Hf Hf O Hf O O O Hf O O O Hf O O O O O O Hf Hf O Ta O Sc O O Ta Sc Sc O O O O O O Sc O O O Sc O Sc O", "tags": "0101000011111101111111011001100100101110100001111000001000010100110100101212211221211221122211122111212111112212111122111222121212212212221212221111111111111111111111", "positions_angstrom": [[3.743, 9.258, 7.272], [7.061, 5.082, 10.38], [0.996, 9.025, 6.43], [4.56, 4.276, 10.657], [5.669, 6.847, 7.438], [3.729, 0.395, 7.485], [1.188, 6.043, 6.111], [9.689, 3.949, 5.88], [5.697, 1.891, 14.186], [10.6, 7.081, 12.597], [8.144, 2.921, 13.998], [8.708, 0.909, 9.256], [1.196, 8.114, 10.423], [1.487, 4.204, 10.651], [6.398, 7.084, 8.863], [6.44, -0.177, 15.656], [1.908, 9.427, 14.579], [8.861, 4.308, 14.471], [0.066, 4.437, 9.915], [8.267, 10.003, 10.034], [2.692, 7.626, 12.595], [3.981, 1.644, 10.869], [3.985, 4.706, 6.232], [7.302, 0.961, 12.39], [2.646, 0.137, 13.81], [5.349, 4.508, 5.307], [6.988, 3.467, 7.14], [9.188, 1.542, 10.718], [2.243, 0.212, 12.287], [10.188, 5.199, 8.545], [9.614, 4.097, 7.507], [9.364, 8.432, 14.776], [8.946, 6.193, 8.83], [3.477, 3.138, 6.471], [1.537, 3.308, 12.002], [4.702, 2.614, 8.553], [5.875, 4.799, 11.444], [5.208, 0.574, 14.956], [3.955, 2.968, 9.929], [4.295, 1.884, 7.168], [6.89, 2.334, 13.183], [2.595, 9.152, 6.123], [4.532, 5.652, 7.483], [8.241, 4.316, 5.174], [0.747, 9.041, 8.041], [2.433, 3.441, 9.581], [1.45, 7.122, 11.669], [4.262, -0.272, 13.918], [8.158, 5.696, 13.96], [8.18, 1.117, 6.136], [0.695, 7.567, 5.764], [9.844, 1.242, 8.145], [0.072, 10.287, 5.942], [0.232, 5.026, 5.293], [2.146, 0.024, 9.841], [2.716, 5.594, 5.707], [6.854, 4.629, 5.989], [5.634, 1.477, 6.356], [7.288, 1.22, 8.547], [6.333, 3.54, 12.323], [9.772, 1.103, 6.494], [8.47, 0.254, 11.499], [5.046, 8.304, 6.935], [3.22, 8.6, 8.665], [8.07, 7.308, 11.165], [7.643, 6.477, 9.783], [6.85, 6.189, 6.499], [1.788, 9.058, 9.273], [0.929, 5.877, 7.722], [10.278, 2.436, 5.696], [3.271, 0.186, 11.017], [7.044, 1.832, 7.051], [7.129, 7.301, 19.378], [3.173, 2.206, 21.518], [5.698, 0.309, 17.872], [1.924, 5.698, 23.104], [6.027, 3.953, 23.528], [4.322, 9.089, 17.876], [2.946, 9.178, 19.379], [0.778, 3.949, 23.53], [1.925, 2.201, 23.104], [4.445, 0.601, 19.592], [8.422, 2.2, 21.518], [7.143, 0.452, 19.445], [9.122, 9.598, 12.424], [9.836, 7.448, 22.0], [7.174, 2.201, 23.104], [4.085, 3.952, 19.947], [3.13, 2.18, 19.442], [0.78, 7.449, 23.524], [4.587, 7.453, 22.0], [5.701, 9.202, 21.714], [6.537, 2.146, 17.71], [5.546, 3.934, 17.408], [0.885, 0.634, 16.436], [0.779, 0.451, 23.527], [8.421, 5.704, 21.517], [9.606, 0.267, 19.89], [2.51, 5.145, 14.061], [5.619, 7.521, 18.062], [3.22, 3.954, 23.476], [8.387, 5.69, 19.445], [0.45, 5.697, 21.714], [5.804, 4.449, 15.61], [4.415, 7.453, 19.872], [1.971, 7.386, 19.642], [8.312, 9.178, 19.304], [1.366, 9.199, 18.09], [0.452, 2.201, 21.714], [3.171, 9.2, 21.516], [6.886, 9.182, 17.79], [9.837, 3.949, 22.001], [1.426, 2.437, 18.33], [1.275, 3.509, 15.896], [0.411, 0.59, 18.396], [1.933, 5.7, 11.08], [8.471, 0.454, 23.476], [1.923, 9.199, 23.101], [0.57, 7.197, 18.195], [1.955, 0.466, 19.732], [3.854, 2.855, 17.653], [9.837, 0.451, 22.0], [6.029, 0.451, 23.529], [7.173, 5.702, 23.103], [7.999, 2.327, 19.258], [3.221, 7.451, 23.474], [3.198, 5.739, 19.399], [3.221, 0.453, 23.469], [9.665, 7.509, 19.847], [8.468, 3.952, 23.472], [4.587, 3.952, 22.001], [9.493, 3.938, 19.84], [8.472, 7.452, 23.476], [8.421, 9.202, 21.519], [-0.002, 3.923, 17.482], [5.7, 2.201, 21.716], [3.172, 5.701, 21.517], [6.03, 7.454, 23.527], [9.434, 9.11, 17.547], [0.448, 9.2, 21.714], [2.422, 1.724, 14.322], [4.589, 0.451, 21.998], [7.175, 9.201, 23.105], [5.7, 5.703, 21.713], [1.552, 3.637, 13.893], [9.429, 2.127, 17.94], [4.732, 8.098, 12.623], [9.147, 4.157, 16.043], [4.585, 5.745, 17.907], [8.763, 7.785, 12.932], [2.494, 7.165, 14.589], [6.103, 6.101, 14.54], [1.2, 7.336, 16.249], [4.33, 9.485, 11.236], [1.54, 5.267, 18.331], [7.009, 8.078, 13.762], [5.537, 6.098, 12.378], [4.411, 7.354, 14.554], [7.625, 8.676, 15.78], [9.58, 5.812, 17.874], [6.618, 7.057, 16.349], [4.277, 0.866, 16.257], [2.433, 1.935, 16.393], [10.326, 4.259, 13.745], [0.414, 9.199, 15.906], [7.044, 4.274, 18.903]]}, "run_times": ["melt and quench of 2 cells with the learned potential PET-MAD, 64 runs (166 atoms): 2,144 to 5,477 s each on 4 vCPUs (AMD EPYC, Intel Xeon).", "r²SCAN relaxation, 127 runs (166 atoms): 121 to 1,001 s each on 16 vCPUs (AMD EPYC, Intel Xeon).", "HSE06 single point, 4 runs (166 atoms): 422 to 528 s each on 16 vCPUs (AMD EPYC)."]}